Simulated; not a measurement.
{"formula": "LaCo2GeP", "space_group": "I4mm", "property": "plasma frequency and Fermi velocity", "method": {"name": "r²SCAN", "program": "The DFT code and BoltzTraP2 26.3.1", "known_error": "In our tests on 28 metals, its plasma frequencies missed the measured ones by 13% in the median and were mostly too high, most of all in the magnets Fe and FeSn, at 1.7 and 2.6 times the measured."}, "notes": ["BoltzTraP2 interpolated the bands from 264 irreducible k-points. The sums over the Fermi surface are at 300 K, without spin–orbit coupling. The plasma frequency is Drude's, unscreened. All electrons are taken to have one mean free path λ, which isn't calculated. Correlations that make electrons heavier are left out.", "These are the figures of the magnetic order that is given, and can change much with that order.", "The remaining notes are on the crystal's structure and ground state.", "r²SCAN can give a metal moments that are too large, or that the real one lacks, and can choose the wrong order."], "structure": {"cell": {"a": 4.034, "c": 10.037}, "sites": [["La", "2a", 0, 0, 0], ["Co", "4b", 0, 0.5, 0.2392], ["Ge", "2a", 0, 0, 0.3585], ["P", "2a", 0, 0, 0.6433]], "relaxed_in": "r²SCAN", "starting_structure": "a calculated one from the Open Quantum Materials Database"}, "values": {"plasma_frequency_eV": 4.03, "rms_fermi_velocity_1e5_m_per_s": 4.42, "resistivity_times_mean_free_path_1e-16_ohm_m2": 14.8, "lowest_plasma_frequency_eV": 3.56, "highest_plasma_frequency_eV": 4.83, "resistivity_times_mean_free_path_along_best_axis_1e-16_ohm_m2": 11.0, "resistivity_times_mean_free_path_along_worst_axis_1e-16_ohm_m2": 17.8, "spin_polarisation_of_current_percent": 33}, "ground_state": {"method": "r²SCAN", "program": "dft", "energy_above_hull_meV_per_atom": 0, "magnetic_order": "ferromagnetic"}, "notes_on_the_results": {"notes": ["The plasma frequency is 3.56 eV in the ab plane and 4.83 along c, with a root mean square of 4.03.", "The resistivity times λ is 17.8 × 10⁻¹⁶ Ω m² in the ab plane and 11.0 along c, with a harmonic mean of 14.8.", "The mean plasma frequency is 3.28 eV for the majority spin and 2.34 eV for the minority spin, which add in squares. In these sums the two spins have 0.23 and 0.29 states per eV and atom, with root-mean-square velocities of 5.45 and 3.42 × 10⁵ m/s. With one relaxation time, the current's spin polarisation is 33%, in favour of the majority spin."]}, "run_times": {"this_property": ["r²SCAN single point with band energies (5 atoms, 1,152 k-points, bands at 89 k-points, spin-polarised): 29 s on 4 vCPUs (AMD EPYC).", "r²SCAN single point with band energies, 2 runs (5 atoms, 1,152 k-points, spin-polarised): 17 s (bands at 264 k-points) and 18 s (bands at 320 k-points) on 16 vCPUs (AMD EPYC).", "BoltzTraP2, band interpolation and Boltzmann transport, 2 runs (5 atoms, 8 bands): 7 s (89 irreducible k-points) and 8 s (264 irreducible k-points) on 4 vCPUs (Intel Xeon).", "Together these used 12 vCPU-minutes."]}}